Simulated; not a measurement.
{"formula": "RhPt3Sb8", "space_group": "R-3", "property": "optical response and colour of a metal", "method": {"name": "r²SCAN", "program": "dft", "known_error": "In our tests on 21 metals, its reflectance near 633 nm missed the measured one by 4 percentage points in the median, but by 19 to 28 in copper, TiN and AuAl₂, and in an earlier test by 38 in VN."}, "notes": ["The spectrum is that of independent particles, without local fields or spin–orbit coupling. The free electrons' damping isn't calculated, but taken as 0.1 eV. The transitions between bands are smeared by 0.1 eV, and their lifetimes, which would smooth peaks and dips, are left out.", "A reflectance is a flat surface's at normal incidence, and the colour is that of its mirror reflection in daylight. They and ε are means over polarisations. The film is free-standing and has that mean ε, and the sunlight is AM1.5G. The sphere is far smaller than the wavelength, and a value for a range is a mean over photon energy.", "The lowest plasmon is taken as the first energy at which ε₁ rises through zero with an ε₂ under 2, or under 5 if that zero is sharp. The strongest peak of energy loss can lie far higher. Over 8 eV ε₁ often grazes zero, so the plasmon can be many eV wide, and another zero could have counted. Its energy hasn't been tested against measurement."], "values": {"unscreened_plasma_energy_of_free_electrons_eV": 3.18, "least_unscreened_plasma_energy_over_polarisations_eV": 3.11, "polarisation_of_plasmon_and_onset": "none, as they are those of the mean ε", "lowest_plasmon_eV": 17.23, "interband_onset_eV": null, "reflectance_percent": {"450 nm": 58, "550 nm": 57, "633 nm": 55, "650 nm": 55}, "permittivity_at_633_nm": {"ε1": 19, "ε2": 29}, "interband_ε2": {"0.5 eV": 25, "0.75 eV": 10, "1 eV": 8.7, "1.25 eV": 15, "1.5 eV": 17, "2 eV": 30, "3 eV": 24, "5 eV": 8.1}, "colour_CIELAB": {"L*": 80, "a*": -1, "b*": -1, "C*": 2}, "sunlight_absorbed_by_an_opaque_piece_percent": 47, "daylight_through_a_10_nm_film_percent": 13, "width_of_hyperbolic_range_eV": 0.0, "absorption_of_a_small_sphere_in_water_um2_per_um3": {"400 to 700 nm": 8.3, "700 to 1350 nm": 2.5}, "mean_interband_ε2_from_800_to_2500_nm": 14}, "structure": {"cell": {"a": 9.182, "c": 11.209}, "sites": [["Rh", "3a", 0, 0, 0], ["Pt", "9e", 0.5, 0, 0], ["Sb", "6c", 0, 0, 0.3751], ["Sb", "18f", 0.0009, 0.2469, 0.8773]], "relaxed_in": "r²SCAN", "starting_structure": "a guess, made by putting other elements into another crystal's structure, and relaxing or resizing it with learned potentials"}, "ground_state": {"method": "r²SCAN", "program": "dft", "energy_above_hull_meV_per_atom": 23, "magnetic_order": "none"}, "notes_on_the_results": {"notes": ["The free electrons' plasma energy is 3.18 eV (3.1 across c and 3.3 along c). The mean ε₁ first rises through zero at 0.75 eV, but with an ε₂ of 12 that is too damped to count as a plasmon. The lowest zero that is sharp, or has little loss, is the plasmon at 17.23 eV.", "Up to 8 eV, the mean ε₂ of the transitions between bands has a local peak of 32 at 2.3 eV. It is already over 1 at 0.3 eV, the lowest energy that is looked at, so no onset is given. A clear window, in which it stays under 1 just above the plasmon, is looked for only where the plasmon lies under 5 eV.", "Between 0.5 and 5 eV, a small sphere of it in water absorbs with its most prominent peak at 0.77 eV, where its cross-section for each volume is 6.1 μm² per μm³ and ε is −1.8 + 11i for the polarisation that absorbs most. By 5 eV that cross-section has risen further, to 66. The sphere's plasmon needs ε₁ near −3.5 and a small ε₂.", "From 2.63 eV to 2.78 eV, ε₁ is negative for one polarisation and positive for another. But to count as hyperbolic it has to be larger in size than ε₂ in both, and no such range is 0.05 eV wide. Within that stretch it comes nearest at 2.72 eV, where ε is 0.61 + 27i across c and −0.59 + 26i along c."]}, "run_times": {"this_property": ["r²SCAN single point with independent-particle optics (12 atoms, 250 k-points, 193 bands, k·p interpolation between the k-points): 3.0 min on 4 vCPUs (AMD EPYC)."]}}